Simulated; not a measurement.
{"formula": "Ba3CuNb2O9", "space_group": "C2/m", "property": "magnetic ordering temperature, exchange couplings and magnons", "method": {"name": "r²SCAN+U (U = 3 eV on Cu) fit to collinear orders' energies, with a classical Monte Carlo", "program": "The DFT code and UppASD 6.0.2", "known_error": "Our tests had too few crystals with such spins to give its error."}, "notes": ["The couplings are from the energies of collinear orders, with the relaxed crystal held. 21 runs were made, in cells of up to 60 atoms. The k-meshes have 12 to 24 points.", "The Curie–Weiss temperature is much rougher than an ordering temperature, and can have the wrong sign where couplings compete.", "With the same couplings, quantum spins S would have mean-field and Curie–Weiss temperatures (S + 1)/S times as large as these classical ones.", "With a U the couplings and magnons may still be too strong. Classical spins order too low, which can hide that in the temperature.", "The remaining notes are on the crystal's structure and ground state.", "In our tests on ten oxides and oxychlorides of divalent Cu, the gap in r²SCAN with a U missed measured ones by 0.4 eV on average, and was from 1.0 too narrow to 0.4 too wide.", "r²SCAN+U can choose the wrong magnetic order, or give one to a crystal that really has none.", "With a U, an order of the d orbitals can distort a crystal far more than it really does."], "caution": "Some of these results are doubtful; see the notes after them.", "values": {"neel_temperature_K": null}, "structure": {"cell": {"a": 10.232, "b": 5.674, "c": 7.125, "beta": 93.56}, "sites": [["Ba", "2a", 0, 0, 0], ["Ba", "4i", 0.3307, 0, 0.6645], ["Cu", "2c", 0, 0, 0.5], ["Nb", "4i", 0.3384, 0, 0.1773], ["O", "2b", 0, 0.5, 0], ["O", "4e", 0.25, 0.25, 0], ["O", "4i", 0.1885, 0, 0.3193], ["O", "8j", 0.0768, 0.251, 0.6739]], "relaxed_in": "r²SCAN+U (U = 3 eV on Cu)", "starting_structure": "a calculated one from the Alexandria database"}, "ground_state": {"method": "r²SCAN+U", "program": "dft", "energy_above_hull_meV_per_atom": 0, "magnetic_order": "antiferromagnetic"}, "notes_on_the_results": {"notes": ["The fit is too poor for any of the figures below to be given as a value. Such a misfit comes from couplings of more than two spins, from orbitals that are filled differently in different orders, or from longer couplings than could be fitted.", "They are fitted to E = −Σ J e·e over pairs of unit vectors, so a positive J favours parallel spins. There are 7 couplings, out to 9.1 Å, which take in those of longer bonds. Of the couplings, 5 are too small to tell from none, and taken as none. The fit misses the energies by 0.34 meV per spin, where those energies span 2.9 meV per spin. The spins are Cu 1.0 μB, by the orders' net moments.", "The chief couplings in meV, each with the first atom's number of such neighbours and how their spins lie: Cu–Cu −0.71 (2 at 5.67 Å, opposed), −0.56 (2 at 8.97 Å, opposed).", "All of one atom's couplings add up to: Cu +2.54 meV. In such a sum each counts as positive where it favours this order. In the model, parallel spins lie 2.5 meV per spin above this order, with the structure held.", "In the model this order is stable against every small turn, so no spiral, canting or other order lies lower.", "In a classical Monte Carlo (UppASD) it orders at 4.1 K, against 9.8 K in mean field. In one direction its order has next to no stiffness, since its layers or chains are hardly coupled or since couplings cancel, and a lone layer or chain of such spins never quite orders. So the Monte Carlo's figure is only an estimate: the temperature at which the order spreads across the finite sample that was simulated, or across one of its layers. Whether and where the real crystal orders would depend on its anisotropy and on quantum fluctuations, which are left out. The Curie–Weiss temperature is −9.8 K.", "Magnons, by UppASD's linear spin-wave theory without anisotropy: their band is 5.1 meV wide, and long waves travel at 4.8 km/s in the fastest direction. The long waves' speed in the slowest direction couldn't be settled. But the long waves depend too much on distant couplings for that to be given as a value.", "The remaining notes are on the crystal's structure and ground state.", "The crystal's relaxation began in space group P-3m1 with 15 atoms in the primitive cell, and didn't keep that symmetry."]}, "run_times": {"this_property": ["r²SCAN+U single point, 21 runs (spin-polarised): from 20 s (30 atoms, 24 k-points) to 61 s (60 atoms, 16 k-points) on 16 vCPUs (AMD EPYC), summing to 13 min.", "UppASD, classical Heisenberg Monte Carlo temperature scan with the model's ground state and spin waves (2 spins and 4 couplings per cell, supercells of some thousands of spins): 25 s on 16 vCPUs (AMD EPYC).", "Together these used 3.6 vCPU-hours."]}}